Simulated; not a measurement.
{"formula": "Hf5Rh6Au", "space_group": "Immm", "property": "Mössbauer parameters", "of": {"nucleus": "197Au"}, "method": {"name": "r²SCAN", "program": "dft", "known_error": "Those of linear gold(I) were 11 to 38% too small, and those of square-planar gold(III) up to 1.9 mm/s off, most of all where the measured one is near zero."}, "notes": ["Spin–orbit coupling is left out, which can move the gradients at and beside Hf and Au. In our tests it moved some heavy elements' by next to nothing, and Bi's in Bi₂Se₃ by over half.", "The line was fitted to shifts from −1.47 to +2.45 mm/s, so one outside that range may be further off."], "structure": {"cell": {"a": 4.452, "b": 6.922, "c": 13.114}, "sites": [["Hf", "2a", 0, 0, 0], ["Hf", "4i", 0, 0, 0.3543], ["Hf", "4j", 0.5, 0, 0.1765], ["Rh", "4h", 0, 0.2807, 0.5], ["Rh", "8l", 0, 0.2303, 0.1717], ["Au", "2d", 0.5, 0, 0.5]], "relaxed_in": "r²SCAN", "starting_structure": "a guess, made by putting other elements into another crystal's structure, and relaxing or resizing it with learned potentials"}, "values": {"sites": {"Au": {"isomer_shift_mm_per_s": null, "quadrupole_splitting_mm_per_s": -0.66, "Vzz_1e21_V_per_m2": -6.24, "asymmetry": 0.08, "Vzz_axis": "along b"}}}, "ground_state": {"method": "r²SCAN", "program": "dft", "energy_above_hull_meV_per_atom": 17, "magnetic_order": "none"}, "notes_on_the_results": {"notes": ["The parameters are for atoms at rest. Velocities are for the γ ray of 77.3 keV. The splitting has the sign of eQVzz, for the ground level's tabulated quadrupole moment Q of +547 mb (Stone, IAEA, INDC(NDS)-0833, 2021).", "At Au the isomer shift comes out as +2.67 mm/s.", "By Löwdin's projections in the DFT code, Au's d orbitals hold 9.58 electrons, and dxy + dx²−y² − (dxz + dyz)/2 − dz² is −0.03, with z along the axis of Vzz. These counts move charge from anions to cations, so they compare only between sites with like neighbours, and to about 0.03 electron. A positive imbalance makes Vzz more positive, but uneven p orbitals, which aren't counted, often outweigh it.", "The isomer shift is against a source in Pt, from the density at the nucleus by a straight line that is fitted to the measured shifts of 12 sites. It misses those by nearly a fifth of their range, so the shift isn't given as a value."]}, "run_times": {"this_property": ["r²SCAN single point with electric field gradients (12 atoms, 960 k-points): 1.9 min on 4 vCPUs (Intel Xeon).", "r²SCAN single point with electric field gradients on a coarser k-mesh as a check (12 atoms, 480 k-points): 2.4 min on 4 vCPUs (Intel Xeon).", "r²SCAN single point (12 atoms, 480 k-points): 22 s on 16 vCPUs (AMD EPYC).", "Together these used 23 vCPU-minutes."]}}